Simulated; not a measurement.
{"formula": "BN", "space_group": "F-43m", "property": "relaxed structure and ground state", "method": {"name": "RPBE", "program": "dft", "in_general": "The crystal is relaxed with density functional theory in a plane-wave PAW code, using RPBE, a GGA functional, with spin. DFT starts from a learned potential's guess (PET-MAD or PET-OMat) where that lies near the starting structure, and from the starting structure too where the guess goes far. A few collinear magnetic orders are tried wherever a moment survives, and the relaxation keeps the starting symmetry unless such an order lowers it. All this is at 0 K, for perfectly ordered crystals, without zero-point energy, spin–orbit coupling, a Hubbard U or long-range dispersion forces."}, "structure": {"cell": {"a": 3.644}, "sites": [["B", "4a", 0, 0, 0], ["N", "4c", 0.25, 0.25, 0.25]], "relaxed_in": "RPBE", "starting_structure": "a measured one from the Crystallography Open Database", "before_relaxation": {"space_group": "F-43m", "cell": {"a": 3.615}, "sites": [["B", "4a", 0, 0, 0], ["N", "4c", 0.25, 0.25, 0.25]]}}, "values": {"volume_Å3_per_atom": 6.05, "density_g_per_cm3": 3.41, "formation_energy_eV_per_atom": -1.006, "band_gap_eV": 4.48, "least_direct_gap_eV": 8.78, "magnetic_order": "none"}, "measured": ["Measured at an unlisted temperature: a = 3.615 Å (Wyckoff, Crystal Structures, volume 1, 1963; COD 9008834). That crystal was made under high pressure. The relaxed volume is 2.4% larger."], "notes_on_the_results": {"notes": ["Relaxed BN: space group F-43m, 2 atoms in the primitive cell, 6.05 Å³ per atom, 3.41 g/cm³", "Neighbours: B has 4 N at 1.58 Å. N has 4 B at 1.58 Å.", "Formation energy: −1.006 eV per atom, from α-rhombohedral B (space group R-3m) and N₂ molecules.", "Magnetism: no moments survive from a start with parallel spins.", "Band gap (RPBE): 4.48 eV, indirect, from Γ to X. The least direct gap is 8.78 eV, at Γ."]}, "run_times": {"this_calculation": ["RPBE single point, 2 runs (2 atoms): 1 s (9×9×9 k-mesh, spin-polarised) and 3 s (14×14×14 k-mesh) on 4 vCPUs (Intel Xeon).", "RPBE relaxation (2 atoms, 9×9×9 k-mesh, 5 steps): 7 s on 4 vCPUs (Intel Xeon).", "RPBE single point with band energies, 2 runs (2 atoms, 9×9×9 k-mesh): 1 s (bands at 5 k-points) and 2 s (bands at 145 k-points) on 4 vCPUs (Intel Xeon).", "Together these used 56 vCPU-seconds."]}}